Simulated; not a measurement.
{"film": "amorphous In–Ga oxide (In:Ga = 1:1)", "defect": "an oxygen vacancy", "method": "Plane-wave PAW DFT in VASP 6.6.1, with the potentials In_d, Ga_d_GW, Zn, O and H, at 450 eV, in a periodic amorphous cell of about 72 metal atoms, made self-consistent at the one k-point (¼, ¼, ¼). Each run begins with a rough one in PBEsol, which in a charged cell gives a BRMIX warning, as it starts from neutral atoms. Every run is a single point at a structure that r²SCAN relaxed in our DFT code, in a cell that a learned potential had quenched. A defect's structure is a minimum from a search about one site. It needn't be the lowest there, nor its charge the stable one. The cell has one defect for about 100 O, and a uniform background cancels any charge. Its O are matched to the perfect film's by the least movement, which also names any vacant site, and a distance from the defect is from the nearest of that site and its H. The O K edge is the absorption of X-rays by one O's 1s electron, in the dipole approximation, as the mean of three polarisations. The cell is made self-consistent, without spin, with a whole 1s electron or half of one taken from that O and from the cell, in the meta-GGA r²SCAN or LAK. With that density held, the empty levels are found at four special k-points. A line's energy is its level, plus the cost in total energy of the whole hole in the same functional, plus one constant for each method, which puts crystalline ZnO's highest peak at 537.6 eV, the median of seven published spectra, which span 1.1 eV. Lines are Gaussians, 1 eV wide at half height, and there are no vibrations or excitations of a second electron. Everything is for 528 to 548 eV. The edge is where the cross-section first reaches 0.25 Mb, the mean energy is weighted by it, and a peak is a maximum that stands out by 3% of the highest. An initial-state shift is the depth of r²SCAN's 1s level with no hole, less the mean in the perfect cell. For that, the levels of the half of the atoms that lie furthest from the defect are aligned with the perfect cell's. The O is the hydroxyl's, or at a vacancy the one within 4 Å whose level the vacancy changes most, up or down. It's compared with the O at the same site of the perfect film. A film's spectrum would be the mean over all its O. In, Ga and Zn count as bonded to O within 2.65, 2.35 and 2.5 Å, and to H within 2.45, 2.2 and 2.25, and H to O within 1.3.", "film's_making": "The film is modelled by 8 cubic, periodic and stoichiometric cells of 180 atoms, with no surface and no hydrogen of their own. A learned potential cooled each from a melt, at 10 K/ps from 1,900 to 700 K, at no pressure. r²SCAN relaxed the cells to zero pressure, though a cube keeps a shear stress of about 1 GPa, and aged them: it put a vacancy (neutral, and +2) or a proton at each O, or a hydride beside each metal atom, relaxed, undid that and relaxed again, and kept any form that was over 0.04 eV lower with no O–O or metal–metal bond. A wider search can still find lower ones. A sputtered or ALD film isn't made so, and its structure may differ.", "known_errors": "At three sites in r²SCAN with a whole hole, a 3×3×3 mesh in place of the four k-points changed the cross-section by 1% on average, and moved the edge and peaks by at most 0.1 eV, though a faint peak can come or go. No larger cell was tried, and no second code has repeated a spectrum.", "lab_check": "Six measured peaks of crystalline β-Ga₂O₃, In₂O₃ and Mg(OH)₂ were compared with our nearest ones. On the scale that we had fixed beforehand, from the highest peaks of ZnO and MgO, r²SCAN's with a whole hole were 1.0 eV off on average, or 30% of the peaks' spacing, which misses our bar of 15%. That matched different peaks of MgO, so after seeing the spectra we set the scale here on ZnO alone. On it the miss is 0.5 eV (15%) with a whole hole in either functional, which is no fresh test. Half a hole does as well on the oxides, but gives no separate first peak in the hydroxide. The heights weren't checked, and we found no measured spectrum of a film like these or of a defect.", "series": "O K edges: oxygen vacancies in amorphous In–Ga oxide (In:Ga = 1:1)", "cell": {"name": "cell 3, site 133", "atoms_with_no_defect": "In36 Ga36 O108", "side_Å": 13.2, "film's_density_g/cm³": 6.02}, "charge": "0", "metals_about_the_vacant_site_in_the_perfect_film": "In2Ga", "atoms_within_4_Å_of_the_defect_or_described_below,_by_their_numbers_in_this_cell,_xyz_in_Å": "the vacant site: 0.00 0.00 0.00; In 26: 0.91 0.95 0.82; In 12: 0.84 -0.96 -1.31; Ga 41: -2.00 -1.01 0.19; O 159: -1.06 -2.06 -0.98; O 140: -2.44 0.67 -0.63; O 78: -1.64 -0.95 1.98; O 77: 1.41 -0.93 2.18; O 174: 0.63 3.01 -0.14; O 92: 3.00 1.09 0.18; O 95: 0.29 1.82 2.62; O 135: 2.60 -1.88 -0.29; O 143: -0.78 0.12 -3.15; O 151: 2.19 0.23 -2.72; Ga 61: -2.42 0.71 -2.53; Ga 52: 2.87 -1.79 1.49; In 24: -0.03 -2.20 3.01; Ga 43: 3.42 1.11 -1.61; O 124: 1.34 -2.55 -2.70", "O": "atom 140", "is": "the most changed O within 4 Å", "neighbours_(and_how_many_O_each_metal_has)": "Ga at 1.86 Å (4 O), Ga at 1.90 Å (4 O), Ga at 1.92 Å (4 O)", "from_the_defect_Å": 2.61, "in_the_perfect_film": "Ga at 1.83 Å (4 O), Ga at 1.86 Å (4 O), Ga at 1.96 Å (5 O)", "moved_from_there_Å": 0.08, "initial-state_shift_in_r²SCAN_eV": 1.01, "of_which_the_change_from_the_perfect_film_eV": 0.55, "absorption_in_the_perfect_film": {"cross-section_in_Mb_at_every_0.5_eV_from_528_eV": {"r²SCAN, whole hole": "0.00 0.00 0.00 0.00 0.00 0.00 0.00 0.01 0.05 0.13 0.23 0.35 0.54 0.89 1.23 1.37 1.30 1.17 1.15 1.12 1.02 0.90 0.72 0.52 0.40 0.37 0.38 0.38 0.37 0.39 0.44 0.43 0.35 0.29 0.27 0.28 0.30 0.31 0.33 0.35 0.32", "r²SCAN, half a hole": "0.00 0.00 0.00 0.00 0.00 0.00 0.01 0.03 0.07 0.11 0.17 0.26 0.38 0.57 0.83 1.06 1.16 1.25 1.33 1.41 1.48 1.45 1.16 0.81 0.64 0.57 0.53 0.48 0.47 0.54 0.58 0.51 0.41 0.34 0.34 0.36 0.36 0.37 0.39 0.37 0.33", "LAK, whole hole": "0.00 0.00 0.00 0.00 0.00 0.00 0.00 0.02 0.06 0.14 0.24 0.36 0.57 0.91 1.20 1.30 1.28 1.20 1.15 1.04 0.90 0.81 0.70 0.50 0.38 0.37 0.39 0.39 0.36 0.37 0.41 0.41 0.34 0.29 0.27 0.28 0.30 0.32 0.33 0.34 0.30"}, "peaks_in_eV_(and_Mb)": {"r²SCAN, whole hole": "535.5 (1.37), 543.2 (0.44)", "r²SCAN, half a hole": "538.2 (1.49), 542.9 (0.58), 547.1 (0.39)", "LAK, whole hole": "535.6 (1.31), 543.2 (0.42)"}, "edge_eV": {"r²SCAN, whole hole": 533.11, "r²SCAN, half a hole": 533.46, "LAK, whole hole": 533.05}, "mean_energy_eV": {"r²SCAN, whole hole": 538.69, "r²SCAN, half a hole": 539.21, "LAK, whole hole": 538.66}}, "absorption_with_the_defect": {"cross-section_in_Mb_at_every_0.5_eV_from_528_eV": {"r²SCAN, whole hole": "0.00 0.00 0.00 0.00 0.00 0.00 0.00 0.01 0.04 0.12 0.23 0.34 0.61 1.03 1.40 1.48 1.26 1.13 1.15 1.12 1.00 0.82 0.68 0.54 0.44 0.41 0.40 0.38 0.35 0.34 0.38 0.39 0.35 0.28 0.25 0.26 0.27 0.28 0.29 0.29 0.30", "r²SCAN, half a hole": "0.00 0.00 0.00 0.00 0.00 0.00 0.00 0.02 0.06 0.12 0.17 0.26 0.45 0.67 0.95 1.23 1.28 1.32 1.42 1.44 1.40 1.27 1.08 0.82 0.70 0.64 0.58 0.50 0.44 0.47 0.52 0.49 0.38 0.32 0.31 0.32 0.33 0.34 0.33 0.33 0.34", "LAK, whole hole": "0.00 0.00 0.00 0.00 0.00 0.00 0.00 0.01 0.05 0.13 0.23 0.35 0.62 1.04 1.37 1.40 1.21 1.15 1.17 1.06 0.89 0.74 0.65 0.53 0.43 0.40 0.39 0.38 0.35 0.33 0.36 0.36 0.33 0.27 0.25 0.26 0.27 0.29 0.29 0.30 0.30"}, "peaks_in_eV_(and_Mb)": {"r²SCAN, whole hole": "535.3 (1.50), 543.4 (0.39)", "r²SCAN, half a hole": "537.5 (1.44), 543.1 (0.52)", "LAK, whole hole": "535.3 (1.43)"}, "edge_eV": {"r²SCAN, whole hole": 533.12, "r²SCAN, half a hole": 533.45, "LAK, whole hole": 533.08}, "mean_energy_eV": {"r²SCAN, whole hole": 538.49, "r²SCAN, half a hole": 538.99, "LAK, whole hole": 538.48}}, "change_from_the_perfect_film_eV": {"edge": {"r²SCAN, whole hole": 0.0, "r²SCAN, half a hole": -0.01, "LAK, whole hole": 0.03}, "mean energy": {"r²SCAN, whole hole": -0.21, "r²SCAN, half a hole": -0.22, "LAK, whole hole": -0.18}}, "run_times": ["r²SCAN ground state, with core levels and field gradients, in VASP, 2 runs (179 to 180 atoms): 501 to 666 s each on 16 vCPUs (Intel Xeon).", "r²SCAN single point with a core hole, and its absorption at that density, in VASP, 2 runs (179 to 180 atoms): 2,615 to 3,529 s each on 16 vCPUs (AMD EPYC).", "r²SCAN single point with half a core hole, and its absorption at that density, in VASP, 2 runs (179 to 180 atoms): 2,495 to 2,673 s each on 16 vCPUs (AMD EPYC, Intel Xeon).", "LAK single point with a core hole, and its absorption at that density, in VASP, 2 runs (179 to 180 atoms): 2,867 to 3,078 s each on 16 vCPUs (AMD EPYC, Intel Xeon).", "LAK ground state, with core levels and field gradients, in VASP, 2 runs (179 to 180 atoms): 693 to 793 s each on 16 vCPUs (AMD EPYC, Intel Xeon)."]}